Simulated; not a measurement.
{"formula": "LiNiPt2O6", "space_group": "C2/m", "property": "magnetic ground state among collinear orders", "method": {"name": "r²SCAN+U (U = 2.4 eV on Ni)", "program": "dft", "known_error": "On oxides and halides with a U in our tests, it told rightly whether a magnet has a net moment or is an antiferromagnet in 158 of 184, missed measured ordered moments by 0.3 μB on average, and gave an order to 10 of 11 that really have none. Its competing phases and elements may have used any of our builds. Put on one zero, their energies agreed within 0.13 meV per atom in nine of ten, but about one magnetic run in fifty ended in another state."}, "notes": ["The moments are spins alone, and a site's is that within a sphere whose radius is about 0.4 of its atom's shortest bond.", "A label such as O1 counts that element's sites, in the structure's order.", "The values with spin–orbit coupling rest on a further run, with no atom moved and the spins started along c. All the others leave it out.", "In our tests on oxides, the gap in r²SCAN with a U missed measured ones by 0.5 eV on average, and was about as often too wide as too narrow."], "caution": "Some of these results are doubtful; see the notes after them.", "values": {"magnetic_order": "antiferromagnetic", "kind_of_order_is_decided_in_this_method": false, "net_moment_μB_per_formula_unit": 0.0, "site_moments_μB": {"Ni": [1.14, -1.14], "O1": [0.07, -0.07], "O2": [0.06, -0.06]}, "with_spin_orbit": {"sizes_of_spin_moments_μB": {"Ni": 1.14}}, "without_it_on_the_same_k_points": {"sizes_of_spin_moments_μB": {"Ni": 1.14}}, "list_of_orders": [{"order": "the ground state's order (spins opposed in all of the Ni–Ni pairs at 5.16 Å and none at 5.24 Å)", "energy_meV_per_magnetic_atom": -0.4}, {"order": "spins opposed in none of the Ni–Ni pairs at 5.16 Å and half at 5.24 Å", "energy_meV_per_magnetic_atom": -0.3}, {"order": "spins opposed in all of the Ni–Ni pairs at 5.16 Å and half at 5.24 Å", "energy_meV_per_magnetic_atom": -0.1}, {"order": "parallel spins", "energy_meV_per_magnetic_atom": 0}]}, "structure": {"cell": {"a": 5.313, "b": 9.024, "c": 5.158, "beta": 111.23}, "sites": [["Li", "2a", 0, 0, 0], ["Ni", "2d", 0, 0.5, 0.5], ["Pt", "4h", 0, 0.1673, 0.5], ["O", "4i", 0.2205, 0, 0.7184], ["O", "8j", 0.2375, 0.3434, 0.6991]], "relaxed_in": "r²SCAN+U (U = 2.4 eV on Ni)", "starting_structure": "a calculated one, made by putting other elements into a structure from the Materials Project or the Crystallography Open Database and relaxing it with the learned potential PET-OMat"}, "ground_state": {"method": "r²SCAN+U", "program": "dft", "energy_above_hull_meV_per_atom": 69}, "notes_on_the_results": {"notes": ["By their coarse meshes of k-points, the list's energies can be several meV off.", "The lowest orders that were compared lie within 1 meV per magnetic atom of each other, so in this method the crystal would order only below about 10 K, if at all, unless other pairs of spins couple more strongly.", "The magnetic order is undecided, since the lowest states are too close to rank with confidence. One of them has a net moment of 1.0 μB per formula unit, and the values are for another. Spins are opposed in all of the Ni–Ni pairs at 5.16 Å and in none at 5.24 Å. The spins form alternating (001) layers, 4.8 Å apart.", "This is the lowest state found from seven collinear starts. The list's distances and energies, per Ni, are from rougher runs with fewer k-points, on the structure relaxed from parallel spins. With the full k-points, and relaxed only where that promised a gain, this state lies 0.4 meV per Ni below parallel spins. Relaxing this order promised next to no gain, so its structure is the one to which the parallel start relaxed. The gap depends on the order: in r²SCAN+U and on the same k-points, another state, with a net moment of 1.0 μB per formula unit, has a gap that is 0.19 eV narrower. The list leaves out further states, from +0.4 up.", "The electrons with a U may settle in several states, and this is the lowest that a search found in this cell."]}}